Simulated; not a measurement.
{"formula": "Sr6Sb3As", "space_group": "P2_1/c", "property": "refractive index and optical absorption", "method": {"name": "r²SCAN+rVV10 by independent particles, moved to HSE06's gap, without excitons, local fields, phonons or spin–orbit coupling", "program": "dft", "known_error": "In our tests on 54 crystals with direct gaps over 1.2 eV, it missed the refractive index measured below the gap by 3% on average, while Abbe numbers were about a quarter too high, and absorption near the edge was often only half the measured."}, "notes": ["If p, d or f levels of Sb form a band edge, spin–orbit coupling mixes them, which can shrink the spread between polarisations.", "The onsets share the error of HSE06's gap. In our tests on 150 semiconductors to which it gave 1 to 4 eV, HSE06 missed the measured gap by 0.3 eV on average, and was up to about 1 eV too narrow in ionic ones.", "The remaining notes are on the crystal's structure and ground state.", "The gap in r²SCAN+rVV10 is typically 20 to 30% too narrow, by our tests."], "caution": "Some of these results are doubtful; see the notes after them.", "values": {"refractive_index_at_long_wavelengths": 2.79, "electronic_permittivity": 7.76, "refractive_index_at_589_nm": 3.7, "refractive_index_at_589_nm_by_polarisation": {"at 4° from a": 3.5, "nearly perpendicular to the ab plane": 3.71, "along b": 3.89}, "birefringence_at_long_wavelengths": 0.066, "birefringence_at_589_nm": 0.387, "abbe_number": null, "onset_of_direct_absorption_at_1_per_μm_eV": 1.56, "onset_above_band_gap_eV": 0.18, "onset_of_direct_absorption_at_10_per_μm_eV": 2.03, "direct_absorption_at_589_nm_per_μm": 15, "efficiency_of_an_ideal_solar_cell_0.5_μm_thick_by_direct_absorption_percent": 27.7}, "structure": {"cell": {"a": 8.026, "b": 8.586, "c": 13.899, "beta": 124.9}, "sites": [["Sr", "4e", 0.1259, 0.1821, 0.4335], ["Sr", "4e", 0.2469, 0.6971, 0.4258], ["Sr", "4e", 0.4017, 0.0725, 0.257], ["Sb", "2a", 0, 0, 0], ["Sb", "4e", 0.2219, 0.0777, 0.7475], ["As", "2d", 0.5, 0, 0.5]], "relaxed_in": "r²SCAN+rVV10", "starting_structure": "a calculated one from the Alexandria database"}, "ground_state": {"method": "r²SCAN+rVV10", "program": "dft", "energy_above_hull_meV_per_atom": 61, "magnetic_order": "none"}, "notes_on_the_results": {"notes": ["Every transition is moved up by 0.16 eV, which makes the least direct gap 1.37 eV, as in HSE06. That is also its band gap.", "The transition across r²SCAN+rVV10's least direct gap, at Γ, is allowed: its Kane energy 2|p|²/m is 1.13 eV, as a mean over polarisations. Another strong transition lies only 0.11 eV higher, and isn't counted.", "Some polarisation reaches 1 per μm at 1.43 eV, and at 1.62 eV all of them do, a spread of 0.19 eV. The first polarisation lies at 8° from c and the last at 50° from a, 68° apart.", "Up to 8 eV, the mean ε₂, smoothed by 0.1 eV, has a peak of 11 at 3.1 eV.", "Light of 589 nm lies above the direct gap, so the index there is the real part of a complex one, which we haven't tested and which can change fast with the wavelength. The mean index rises by 0.1009 from 656 to 486 nm, for an Abbe number of 26.7, which doesn't count, since the crystal absorbs at or near those wavelengths.", "Sunlight (AM1.5G) offers 33.9 mA/cm² above the band gap of 1.37 eV, of which a film 500 nm thick on a mirror, with no reflection at its front, absorbs 28.1. With only the radiative loss of a perfect absorber with that gap, a film's efficiency would be 27.7%.", "Spin–orbit coupling, which is left out, narrows the least direct gap by 0.08 eV, and may move the onsets by as much."]}, "run_times": {"this_property": ["HSE06 single point with band energies (20 atoms, 18 k-points, bands at 7 k-points): 72 s on 32 vCPUs (Intel Xeon).", "r²SCAN+rVV10 single point with independent-particle optics (20 atoms, 24 k-points, 12-point k-mesh for the optics, 311 bands, k·p interpolation between the k-points): 39 s on 16 vCPUs (AMD EPYC).", "r²SCAN+rVV10 single point with independent-particle optics (20 atoms, 24 k-points, 1 k-point for the optics, 95 empty bands): 32 s on 16 vCPUs (Intel Xeon).", "Together these used 57 vCPU-minutes."]}}